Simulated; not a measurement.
{"formula": "AgAlS2", "space_group": "I-42d", "property": "Seebeck coefficient against doping and temperature", "of": {"carriers": "holes"}, "method": {"name": "Boltzmann equation at a constant relaxation time, on HSE06's bands with spin–orbit coupling, as our own script fitted them to its levels and r²SCAN's", "program": "The DFT code and BoltzTraP2 26.3.1", "known_error": "In our only tests with gaps over 1 eV in r²SCAN, on three oxides and TiCoSb, whose gaps reach 2.2 eV, it fell short of all 14 measured coefficients, typically by a third."}, "notes": ["BoltzTraP2 interpolated the bands from 434 k-points that symmetry leaves distinct, and misses further points near the edges by about 1 meV.", "Each mass is that of one parabolic band with as many holes and the same conductivity or Seebeck coefficient.", "The values without an axis are for grains of all orientations side by side.", "While one sign of carrier conducts, the coefficient depends on how the relaxation time changes with energy, and not on its length. The second set of values has scattering in proportion to the density of states, which in doped crystals missed measurements by more, nearly always falling short, and sometimes had the wrong sign.", "Doping only moves the Fermi level in the static crystal's bands, which is crude at 10²¹ per cm³. Phonon drag and polarons are left out, and whether the crystal can be so doped or so heated isn't calculated.", "The remaining notes are on the crystal's structure and ground state.", "r²SCAN puts Cu's and Ag's filled d levels too high, so such a compound's gap is typically 0.6 to 1.1 eV too narrow, and can close."], "caution": "Some of these results are doubtful; see the notes after them.", "values": {"net_doping_per_cm3": [1e+18, 1e+19, 1e+20, 1e+21], "seebeck_coefficient_microvolt_per_K": {"300 K": [743, 545, 349, 163], "600 K": [799, 600, 402, 202], "900 K": [820, 622, 423, 222]}, "seebeck_coefficient_with_scattering_by_density_of_states_microvolt_per_K": {"300 K": [657, 460, 270, 134], "600 K": [781, 582, 386, 200], "900 K": [817, 619, 421, 224]}, "seebeck_coefficient_by_axis_microvolt_per_K": {"a": {"300 K": [749, 551, 355, 167], "600 K": [801, 603, 404, 204], "900 K": [822, 624, 425, 224]}, "c": {"300 K": [723, 524, 329, 149], "600 K": [788, 590, 391, 194], "900 K": [812, 614, 415, 215]}}, "conductivity_over_relaxation_time_1e18_per_ohm_m_s": {"300 K": [0.014, 0.14, 1.4, 13], "600 K": [0.011, 0.11, 1.1, 10], "900 K": [0.0092, 0.092, 0.91, 8.7]}, "conductivity_over_relaxation_time_by_axis_1e18_per_ohm_m_s": {"a": {"300 K": [0.017, 0.17, 1.6, 15], "600 K": [0.013, 0.13, 1.3, 13], "900 K": [0.011, 0.11, 1.1, 10]}, "c": {"300 K": [0.01, 0.1, 0.97, 8.0], "600 K": [0.0068, 0.068, 0.68, 6.2], "900 K": [0.0054, 0.054, 0.54, 5.0]}}, "fermi_level_below_the_valence_band_top_eV": {"300 K": [-0.15, -0.09, -0.03, 0.04], "600 K": [-0.37, -0.25, -0.13, 0.0], "900 K": [-0.6, -0.42, -0.24, -0.05]}, "conductivity_mass_in_electron_masses": {"300 K": [2.0, 2.0, 2.0, 2.2], "600 K": [2.5, 2.5, 2.6, 2.7], "900 K": [3.1, 3.1, 3.1, 3.3]}, "seebeck_mass_in_electron_masses": {"300 K": [6.9, 6.9, 7.0, 6.9], "600 K": [5.3, 5.3, 5.3, 4.9], "900 K": [4.2, 4.2, 4.2, 3.9]}, "highest_power_factor_over_relaxation_time_1e10_W_per_m_K2_s": {"300 K": 34, "600 K": 43, "900 K": 43}, "doping_at_that_power_factor_per_cm3": {"300 K": 9e+20, "600 K": 1e+21, "900 K": 1e+21}, "seebeck_coefficient_at_that_power_factor_microvolt_per_K": {"300 K": 169, "600 K": 202, "900 K": 222}, "gap_of_these_bands_eV": 3.15}, "structure": {"cell": {"a": 5.73, "c": 10.345}, "sites": [["Ag", "4a", 0, 0, 0], ["Al", "4b", 0, 0, 0.5], ["S", "8d", 0.2952, 0.25, 0.125]], "relaxed_in": "r²SCAN", "starting_structure": "a calculated one from the Open Quantum Materials Database"}, "ground_state": {"method": "r²SCAN", "program": "dft", "energy_above_hull_meV_per_atom": 0, "magnetic_order": "none"}, "notes_on_the_results": {"notes": ["The bands are r²SCAN's, corrected by a fit to HSE06's own levels at 59 k-points. Near the edges the fit misses a point that is left out of it by about 2 meV, on average.", "The bands have a gap of 3.15 eV, against a gap of 2.49 eV in r²SCAN with spin–orbit coupling.", "Within 0.3 eV of their top, the valence bands have maxima at a point near k = (0.57, 0, 0.01) (4 valleys), at Γ (one valley, 0.01 eV lower), at a point near k = (0.31, 0, 0.42) (4 valleys, in one spin–orbit branch, 0.03 eV lower), at a point near k = (0.31, 0, 0.42) (4 valleys, in one spin–orbit branch, 0.03 eV lower) and further off at other points. Here k is in the reciprocal axes of the conventional cell. Valleys with a barrier of under 15 meV between them count as one. Where the coupling parts the spins, a valley that is named for a point may lie beside it.", "The highest power factor is sought among the dopings of 10¹⁷ to 10²¹ per cm³ that give the coefficient the carriers' own sign, and leave the Fermi level within 0.5 eV of the gap. At 600 and 900 K it is still rising at one of those limits.", "The remaining notes are on the crystal's structure and ground state.", "The crystal's relaxation began in space group Cc with 8 atoms in the primitive cell, and ended within 0.03 Å of the higher symmetry of space group I-42d."]}, "run_times": {"this_property": ["r²SCAN+SOC single point with band energies, 7 runs (8 atoms, 60 k-points): from 7 s (bands at 13 k-points) to 24 s (bands at 125 k-points) on 16 vCPUs (AMD EPYC), summing to 2.0 min.", "Gaussian-process model of a hybrid's correction to the bands, 3 runs: 2 to 4 s each on 4 vCPUs (AMD EPYC), summing to 9 s.", "HSE06+SOC single point with band energies, 2 runs (8 atoms, 32 k-points, light settings): 67 s (bands at 20 k-points) and 1.9 min (bands at 26 k-points) on 16 vCPUs (AMD EPYC).", "BoltzTraP2, band interpolation and Boltzmann transport (8 atoms, 14 bands, 434 irreducible k-points): 10 s on 4 vCPUs (AMD EPYC).", "BoltzTraP2, band interpolation and search for valleys (8 atoms, 14 bands, 434 irreducible k-points): 6 s on 4 vCPUs (AMD EPYC).", "Together these used 82 vCPU-minutes."]}}